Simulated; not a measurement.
{"formula": "Na2CS3", "space_group": "C2/c", "property": "relaxed structure and formation energy", "method": {"name": "r²SCAN", "program": "dft", "known_error": "On compounds other than oxides and halides in our tests, it missed measured formation enthalpies by 0.06 eV per atom and volumes by 1.6% on average. Its competing phases and elements may have used any of our builds. Put on one zero, their energies agreed within 0.13 meV per atom in nine of ten, but about one magnetic run in fifty ended in another state."}, "notes": ["A learned potential took the relaxation's first steps, and DFT finished it. No distortion of lower symmetry was looked for, except any that an order of spins or orbitals brings, so the crystal may be unstable against one.", "The hull is built from a list of measured and predicted phases of these elements, in the same method. Most of those were relaxed by a learned potential and then loosely by DFT, which in a few left the potential's cell as it was.", "A label such as S1 counts that element's sites, in the structure's order.", "The formation energy is relative to bcc Na, graphite and orthorhombic S₈.", "Our list of phases has no other structure of this formula, so none was compared.", "The gap in r²SCAN is typically 20 to 30% too narrow, by our tests."], "values": {"formation_energy_eV_per_atom": -0.593, "energy_above_hull_meV_per_atom": 98, "cohesive_energy_eV_per_atom": 3.7, "band_gap_eV": 1.47, "gap_is_direct": false, "least_direct_gap_eV": 1.87, "density_g_per_cm3": 1.99, "volume_Å3_per_atom": 21.46, "magnetic_order": "none", "dimensions_of_bonding": 3, "is_polar": false, "nearest_neighbours_Å": {"C–S": 1.72, "Na–S": 2.85}, "neighbours": {"Na": "6 S at 2.85 to 3.07 Å", "C": "3 S at 1.72 Å", "S1": "1 C at 1.72 Å and 4 Na (2 at 2.95 and 2 at 2.96 Å)", "S2": "1 C at 1.72 Å and 4 Na at 2.85 to 3.07 Å"}, "shortest_distances_of_other_pairs_Å": {"Na–C": 3.17, "Na–Na": 3.49}, "lowest_mixture_of_other_formulas": [{"formula": "NaS2", "space_group": "I-42d", "share_of_atoms": 0.5, "formation_energy_eV_per_atom": -0.709, "structure_is_from": "the Materials Project"}, {"formula": "Na2S2", "space_group": "P6_3/mmc", "share_of_atoms": 0.333, "formation_energy_eV_per_atom": -1.007, "structure_is_from": "the Materials Project"}, {"formula": "C", "share_of_atoms": 0.167}], "energy_above_that_mixture_meV_per_atom": 98}, "structure": {"cell": {"a": 10.006, "b": 6.329, "c": 8.511, "beta": 107.14}, "sites": [["Na", "8f", 0.1293, 0.2013, 0.108], ["C", "4e", 0, 0.5886, 0.25], ["S", "4e", 0, 0.8607, 0.25], ["S", "8f", 0.132, 0.4512, 0.3873]], "relaxed_in": "r²SCAN", "before_relaxation": {"source": "a calculated one from the Materials Project", "space_group": "C2/c", "cell": {"a": 10.164, "b": 6.395, "c": 8.629, "beta": 107.22}, "sites": [["Na", "8f", 0.1321, 0.2009, 0.1089], ["C", "4e", 0, 0.5887, 0.25], ["S", "4e", 0, 0.8585, 0.25], ["S", "8f", 0.1306, 0.4522, 0.3854]]}}, "notes_on_the_results": {"notes": ["Through its 6 S, Na shares a face with 1 Na, edges with 3 Na and 2 C, and corners with 9 Na (Na–S–Na 97 to 177°) and 2 C. Through its 3 S, C shares edges with 4 Na, and corners with 4 Na.", "The relaxed crystal is itself among the listed phases, one from the Materials Project, and the Materials Project or the COD lists a sample in its space group.", "No moments survive from a start with parallel spins.", "The band gap is indirect, from the zone-boundary point k = (0.5, 0.5, −0.5) to a point near k = (0.79, 0, −0.57). The least direct gap lies at a point near k = (0.8, 0, 0.29). Here k is in the reciprocal axes of the conventional cell."]}, "run_times": {"relaxation_and_ground_state": ["r²SCAN single point, 2 runs (12 atoms): 11 s (42 k-points, spin-polarised) and 16 s (180 k-points) on 4 vCPUs (AMD EPYC).", "r²SCAN relaxation (12 atoms, 42 k-points, 5 steps): 16 s on 4 vCPUs (AMD EPYC).", "r²SCAN single point with band energies (12 atoms, 42 k-points, bands at 91 k-points): 8 s on 16 vCPUs (AMD EPYC).", "r²SCAN single point with band energies, 2 runs (12 atoms, 42 k-points): 13 s (bands at 51 k-points) and 16 s (bands at 59 k-points) on 4 vCPUs (AMD EPYC).", "Together these used 6.9 vCPU-minutes."]}}